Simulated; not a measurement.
{"formula": "Rb3ScO3", "space_group": "C2/m", "property": "band gap", "method": {"name": "HSE06, without phonons or spin–orbit coupling, but for the values that name the coupling", "program": "dft", "known_error": "In our tests on crystals other than halides to which it gave 4 to 6 eV, HSE06 missed 14 measured band gaps by 0.4 eV on average, nearly always too narrow, and 28 edges of absorption by as much, either way."}, "caution": "The crystal's structure or ground state is in some doubt; see the notes after the results.", "structure": {"cell": {"a": 7.516, "b": 11.826, "c": 6.997, "beta": 101.23}, "sites": [["Rb", "4g", 0, 0.1988, 0], ["Rb", "4h", 0, 0.262, 0.5], ["Rb", "4i", 0.3649, 0, 0.1449], ["Sc", "4i", 0.1703, 0, 0.6474], ["O", "4i", 0.0989, 0, 0.3497], ["O", "8j", 0.2054, 0.3651, 0.2336]], "relaxed_in": "r²SCAN", "starting_structure": "a calculated one from the Open Quantum Materials Database"}, "values": {"band_gap_eV": 4.02, "gap_type": "direct", "valence_top_at": "Γ", "conduction_bottom_at": "Γ", "least_direct_gap_eV": 4.02, "band_gap_with_spin_orbit_eV": 4.02}, "ground_state": {"method": "r²SCAN", "program": "dft", "energy_above_hull_meV_per_atom": 5, "band_gap_eV": 3.13, "magnetic_order": "none"}, "notes_on_the_results": {"notes": ["Spin–orbit coupling doesn't change the gap in r²SCAN on this structure, and so is taken not to change HSE06's.", "The remaining notes are on the crystal's structure and ground state.", "The crystal lies 5 meV per atom above another structure of this formula, one built by analogy in space group P2_1/c."]}, "run_times": {"this_property": ["HSE06 single point with band energies (14 atoms, 3×3×3 k-mesh, bands at 6 k-points): 14 s on 16 vCPUs (AMD EPYC).", "r²SCAN+SOC single point with band energies (14 atoms, 30 k-points, with a search for the band edges over many further k-points): 15 s on 16 vCPUs (AMD EPYC).", "Together these used 7.7 vCPU-minutes.", "Of these, the runs added for a study of the band edges with spin–orbit coupling (methods run: r²SCAN+SOC) used 4.0 vCPU-minutes.", "A calculation may also rest on runs that weren't added for it."]}}